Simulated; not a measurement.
{"formula": "CaY3Pd12", "space_group": "P4/mmm", "property": "relaxed structure and formation energy", "method": {"name": "r²SCAN", "program": "dft", "known_error": "On alloys and other crystals with few anions or none in our tests, it missed measured formation enthalpies by 0.05 eV per atom and volumes by 1.5% on average. Its competing phases and elements may have used any of our builds. Put on one zero, their energies agreed within 0.13 meV per atom in nine of ten, but about one magnetic run in fifty ended in another state."}, "notes": ["A learned potential took the relaxation's first steps, and DFT finished it. No distortion of lower symmetry was looked for, except any that an order of spins or orbitals brings, so the crystal may be unstable against one.", "The hull is built from a list of measured and predicted phases of these elements, in the same method. Most of those were relaxed by a learned potential and then loosely by DFT, which in a few left the potential's cell as it was.", "In our tests the cohesive energies of 22 transition metals missed by 0.4 eV per atom on average, and a compound carries its elements' errors in proportion.", "The states at the Fermi level are averaged over about 0.1 eV.", "A label such as Y1 counts that element's sites, in the structure's order.", "The formation energy is relative to fcc Ca, hcp Y (ferromagnetic in r²SCAN, unlike the real metal; the moments lower that metal by about 40 meV per Y atom) and fcc Pd (ferromagnetic in r²SCAN, unlike the real metal; the moments lower that metal by about 10 meV per Pd atom).", "Our list of phases has no other structure of this formula, so none was compared."], "values": {"formation_energy_eV_per_atom": -0.792, "energy_above_hull_meV_per_atom": 13, "cohesive_energy_eV_per_atom": 4.77, "band_gap_eV": 0.0, "states_at_fermi_level_per_eV_per_atom": 0.49, "unenhanced_sommerfeld_coefficient_mJ_per_K2_per_mol_of_atoms": 1.15, "density_g_per_cm3": 9.58, "volume_Å3_per_atom": 17.17, "magnetic_order": "none", "dimensions_of_bonding": 3, "is_polar": false, "nearest_neighbours_Å": {"Y–Pd": 2.87, "Pd–Pd": 2.89, "Ca–Pd": 2.9}, "neighbours": {"Ca": "12 Pd (4 at 2.90 and 8 at 2.91 Å) [cuboctahedron]", "Y1 and Y2": "12 Pd at 2.87 to 2.91 Å [cuboctahedron]", "Pd1": "4 Ca at 2.90 Å and 8 Pd at 2.91 Å [cuboctahedron]", "Pd2, Pd3 and Pd5": "8 Pd at 2.89 to 2.90 Å and 4 Y at 2.89 to 2.91 Å [cuboctahedron]", "Pd4": "2 Y at 2.87 Å, 8 Pd (2 at 2.89, 4 at 2.90 and 2 at 2.91 Å) and 2 Ca at 2.91 Å [cuboctahedron]"}, "lowest_mixture_of_other_formulas": [{"formula": "YPd3", "space_group": "Pm-3m", "share_of_atoms": 0.75, "formation_energy_eV_per_atom": -0.883, "structure_is_from": "the Materials Project"}, {"formula": "CaPd3", "space_group": "R-3m", "share_of_atoms": 0.25, "formation_energy_eV_per_atom": -0.571, "structure_is_by_analogy": true}], "energy_above_that_mixture_meV_per_atom": 13}, "structure": {"cell": {"a": 4.096, "c": 16.373}, "sites": [["Ca", "1a", 0, 0, 0], ["Y", "1b", 0, 0, 0.5], ["Y", "2g", 0, 0, 0.2494], ["Pd", "1c", 0.5, 0.5, 0], ["Pd", "1d", 0.5, 0.5, 0.5], ["Pd", "2h", 0.5, 0.5, 0.2505], ["Pd", "4i", 0, 0.5, 0.1264], ["Pd", "4i", 0, 0.5, 0.3753]], "relaxed_in": "r²SCAN", "before_relaxation": {"source": "a calculated one from the Alexandria database", "space_group": "P4/mmm", "cell": {"a": 4.123, "c": 16.611}, "sites": [["Ca", "1a", 0, 0, 0], ["Y", "1b", 0, 0, 0.5], ["Y", "2g", 0, 0, 0.25], ["Pd", "1c", 0.5, 0.5, 0], ["Pd", "1d", 0.5, 0.5, 0.5], ["Pd", "2h", 0.5, 0.5, 0.2505], ["Pd", "4i", 0, 0.5, 0.1265], ["Pd", "4i", 0, 0.5, 0.3753]]}}, "notes_on_the_results": {"notes": ["The relaxed crystal is itself among the listed phases, one from Alexandria.", "No lower state came from starting with parallel spins."]}, "run_times": {"relaxation_and_ground_state": ["The learned potential PET-MAD, first guess at the structure, which DFT may not use (16 atoms): 9 s on 4 vCPUs (AMD EPYC).", "r²SCAN single point, 4 runs (16 atoms): from 20 s (144 k-points, light settings) to 43 s (144 k-points, spin-polarised, light settings) on 4 vCPUs (Intel Xeon), summing to 1.9 min.", "r²SCAN single point (16 atoms, 768 k-points): 36 s on 16 vCPUs (Intel Xeon).", "r²SCAN relaxation (16 atoms, 243 k-points, 4 steps): 19 s on 16 vCPUs (Intel Xeon).", "r²SCAN single point with band energies (16 atoms, 196 k-points, bands at 103 k-points): 12 s on 16 vCPUs (AMD EPYC).", "Together these used 26 vCPU-minutes."]}}